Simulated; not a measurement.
{"title": "Selective deposition: binding and first reactions of aniline on bare CoSi₂(111), ending in a Si–Co–Si trilayer", "notation": "A star marks what is bound to the surface.", "series": [{"series": "Selective deposition: aniline on each surface", "what_changes": "the surface"}, {"series": "Selective deposition: each inhibitor on bare CoSi₂(111), ending in a Si–Co–Si trilayer", "what_changes": "the inhibitor"}], "method": {"slab": "The slab was cut from the bulk crystal, with 3 Si–Co–Si trilayers. The lowest is held at the bulk's places. For this record DFT relaxed all but the 27 held atoms of the slab's 81 (Co₂₇Si₅₄), in a periodic cell of 11.26 by 11.26 Å at 120° (1.10 nm²) that is 27.5 Å high.", "dft": "Plane-wave PAW DFT in our DFT code, with a cutoff of 510 eV (around which the plane waves fade out), a 3×3 mesh of k-points shifted from Γ by 0.5 and 0.5 of a step, Gaussian smearing of 0.2 eV and a dipole correction. Each gas is one molecule in a box, at the same cutoff. Structures were converged on r²SCAN+rVV10's own forces, to 0.03 eV/Å unless a doubt says otherwise, by our optimiser, in which a learned potential only chooses the next point. Each energy is then a single point with a search for lower electronic states, magnetic ones included. The values in optB88-vdW, rev-vdW-DF2 and RPBE are such single points on r²SCAN+rVV10's structures, and not those methods' own minima or saddles. RPBE has no dispersion term, so can put a state that dispersion binds, as it does a large adsorbed molecule, far too high. VASP 6.6.1 repeated r²SCAN+rVV10's single points, with its own PAW datasets and a cutoff of 600 eV.", "search_for_poses": "Poses of the whole molecule were proposed by the learned potential PET-MAD-S 1.6.0 and another learned potential, from 240 starts and by brief heating. DFT relaxed 6 of the lowest. The bound state is the lowest that stayed whole, of those and of the reactions' own starts, and a lower one may exist.", "search_for_reactions": "The sorts of reaction were chosen by rule, from the molecule's groups and the face's sites. Each was searched with the potential PET-MAD (PET-MAD-S 1.6, learned from r²SCAN without spin), with D3(BJ) added, from many docked starts at a few sites of each kind and from the lowest poses, by climbing from half-made bonds and by driving them. DFT followed the likeliest paths of the likeliest sorts, going by their tops and by how firmly their products are held. A product is its own path's, and a lower one may lie at another site. A saddle has a negative curvature in DFT, and was followed down on both sides. No barrier was searched for between the gas, the bound state and a path's own start. A lower path, or another reaction altogether, may exist.", "warnings": "The optimiser's points go through the program's interface for dynamics, which can warn of a trajectory's energy whenever the search jumps to an unrelated structure. A real change of electronic state at a given structure shows against its single point, and is then listed as a doubt.", "states": "All of these are r²SCAN+rVV10's, unless a key names another method. An atom's number is its place in the cell, and a bonded neighbour is any atom within about 1.3 times the sum of the covalent radii, which at a saddle can be a mere contact. Energies count from the surface before the step, with any arriving gas far away. An imaginary wavenumber is from DFT's curvature along a direction that the optimiser's model gave, so its size is a lower limit. Where a molecule has no bound empty level, its LUMO is a state of its box. The dipole is the whole cell's, and is positive where its positive end is on top. Lists of vibrations hold the other atoms still, and so can give a smaller imaginary one. Positions are those of the molecule and the atoms that hold it, with the vacuum along +z."}, "known_errors": ["This method's transition states missed our check against measurements: r²SCAN+rVV10 put 18 of 19, mostly of small molecules on silicon and metals, lower against the gas than experiments do, and was off by 0.38 eV on average (76% of their mean size, or 3.7 decades in a rate at 250 °C), and rev-vdW-DF2 by 0.30 eV (59%). A second check judged r²SCAN+rVV10's mean errors by pass marks that we fixed beforehand. Its measurements are mostly of small molecules, and its desorptions mostly of weakly bound ones, near 200 K. The 55 free-energy barriers to desorption from metals were 22% off, mostly too high, which passes, but is no better than guessing one value for all (rev-vdW-DF2 was 30% off, mostly too low, and misses). Without Au and Ag r²SCAN+rVV10's error is 32%, which would miss. The 31 on bare oxides and graphite were 18% off, which passes (rev-vdW-DF2 was 29% off, and misses). The 20 prefactors of desorption were 1.5 decades off, mostly too high, which only just passes, but is no better than guessing one value for all. The 16 free-energy barriers to a first reaction on metals were 26% off, mostly too low, which misses (rev-vdW-DF2 was 26% off, mostly too low, and misses). The 14 free-energy barriers to a layer's decomposition on metals were 51% off, mostly too high, which misses, and is no better than guessing one value for all (rev-vdW-DF2 was 50% off, and misses). The worst was four times too high, in a perfect layer that left its fragments no free site, and 3 more layers gave no value. The 10 chances that a precursor reacts at a collision were 4.2 decades off, too high in 8, which misses, and is no better than guessing one value for all (rev-vdW-DF2 was 4.0 decades off, too high in 8, and misses). About half of those references are our estimates from the dose that saturates a face, whereas the calculation is for its best site. The 12 chances that H₂ or CH₄ reacts at a collision with a metal were 1.6 decades off, too high in 12, which passes (rev-vdW-DF2 was 1.0 decades off, too high in 10, and passes). The 43 full layers' densities were 27% off, which misses. On metals the outcome was right for 42 of 43 molecules that react on heating, and 18 of 27 that leave whole, which misses. Another 5 of its slowest cases hadn't ended. No rate was checked for a precursor of Mo, Ru or Hf, on a native oxide, or for any precursor on a layer.", "In r²SCAN+rVV10, 39 bound states moved by 0.02 eV on average (1% of the binding), and by 0.2 eV at most. The tops of 34 fastest reactions moved by 0.11 eV (11% of the barrier): four were lower by 0.1 to 0.5 eV, and three were higher, the worst by 0.8 and 1.2 eV. Once a slower reaction's top fell by 0.5 eV, which made it the fastest. Both searches share their potentials and their rules for sites, so they can miss the same path.", "Four cases with cobalt's spin, three of them on its oxide, were repeated in VASP as r²SCAN+rVV10 single points. Of their 14 energies, 12 agree within 0.03 eV (by 1% of their mean size, on average). The other two are 0.4 and 1.1 eV higher in VASP (32% and 24%), which kept another spin in the first, and probably another electronic state in the second. Two repeats on the metal didn't finish.", "Outside the rates, energies are electronic ones, extrapolated to no smearing, with no zero-point, thermal or entropy terms and no spin–orbit coupling. They hold for this slab and coverage, and the slab's size wasn't varied for this case.", "The face is one ideal slab, without steps, defects or impurities other than any that its description names, and it carries one such molecule in each cell.", "These are calculated steps on ideal slabs, and no forecast of whether or where a film grows, even where the methods agree. A rule that we built on such steps called 22 of 50 published cases of selective deposition rightly (44%), where always saying “no selectivity” gets 25."], "binding": {"value": {"quantity": "adsorption energy, which is negative where it binds. With its sign turned it's the barrier to desorption, if none lies in the way of adsorption", "eV": {"r²SCAN+rVV10": -1.3, "optB88-vdW": -1.08, "rev-vdW-DF2": -1.04, "RPBE": -0.05, "r²SCAN+rVV10 in VASP": -1.31}, "agreement": "The slab's 3 methods with dispersion agree on the sign, and span 0.26 eV, or 20% of r²SCAN+rVV10's value. RPBE, without dispersion, has the same sign as r²SCAN+rVV10."}, "relaxed_poses_above_the_lowest_in_r²SCAN+rVV10_eV": "0.00, 0.00, 0.00, 0.34, 0.35, 0.42. These are the relaxations' own energies, before any search for a lower magnetic state.", "held_by": "1 bond between its N and the face's Si", "shortest_distances_Å": {"its N to the face's Si": 1.99}, "its_most_stretched_bond": "N–C, by 5%", "states": {"the surface alone": {"bonded_neighbours_Å": {"Si73": "Co65 2.26, Co68 2.26, Co64 2.27, Si56 2.60, Si61 2.60, Si55 2.61"}, "bader_charges_e": {"Si73": 0.41}, "work_function_eV": 5.33, "dipole_e_Å": -0.06}, "the free molecule": {"bonded_neighbours_Å": {"N82": "H89 1.01, H90 1.01, C83 1.39", "H90": "N82 1.01"}, "bader_charges_e": {"N82": -1.15, "H90": 0.39}, "homo_lumo_gap_eV": {"r²SCAN+rVV10": 4.29}}, "the bound molecule": {"bonded_neighbours_Å": {"Si73": "N82 1.99, Co64 2.27, Co65 2.27, Co68 2.28, Si56 2.56, Si61 2.56, Si55 2.57", "N82": "H89 1.02, H90 1.02, C83 1.45, Si73 1.99", "H90": "N82 1.02"}, "bader_charges_e": {"Si73": 0.8, "N82": -1.3, "H90": 0.43, "sum over the atoms from the gas": 0.0}, "work_function_eV": 4.11, "dipole_e_Å": 0.67}}, "vibrations": {"method": "r²SCAN+rVV10, harmonic, with imaginary wavenumbers written as negative", "moving_atoms": "C6H7NSi", "zero_point_energy_less_the_reactants_eV": 0.08, "wavenumbers_per_cm": [3464, 3390, 3192, 3182, 3171, 3158, 3156, 1637, 1628, 1589, 1522, 1498, 1379, 1364, 1210, 1198, 1184, 1148, 1134, 1091, 1048, 1021, 1003, 973, 913, 837, 804, 761, 711, 710, 627, 547, 543, 427, 412, 352, 322, 312, 280, 153, 87, 81, 65, 34, 20]}, "positions_Å": "Si55 1.91 7.57 12.15; Si56 0.02 10.85 12.15; Si61 -1.88 7.56 12.15; Co64 0.01 6.49 12.83; Co65 -1.87 9.75 12.81; Co68 1.90 9.76 12.85; Si73 0.00 8.66 13.48; N82 0.12 8.78 15.46; C83 -0.97 8.20 16.23; C84 -2.07 8.99 16.54; C85 -3.14 8.41 17.20; C86 -3.11 7.06 17.55; C87 -2.00 6.29 17.24; C88 -0.92 6.86 16.57; H89 1.02 8.34 15.69; H90 0.23 9.77 15.65; H91 -2.09 10.03 16.24; H92 -4.01 9.01 17.44; H93 -3.96 6.61 18.05; H94 -1.97 5.24 17.50; H95 -0.06 6.25 16.30"}, "reactions": [{"sort": "scission of one of its C–H bonds", "equation": "aniline → C₆H₆N* + H*, by C–H scission", "reacting_bonds": {"where_the_path's_search_began": "at a C bonded to two C and one H, with the molecule's H brought to a Si atom bonded to three Co and three Si, and its C to a Co atom bonded to seven Si", "bonds_to_break": ["C84–H91"], "pairs_that_the_search_drew_together": ["H91–Si76", "C84–Co68"]}, "outcome": "One saddle was found on the path. The product has a lower form, which a learned potential found and DFT relaxed, and the way to it wasn't calculated. The reaction energy is that form's.", "values": [{"quantity": "barrier, from the bound molecule to the highest saddle", "eV": {"r²SCAN+rVV10": 0.81, "optB88-vdW": 1.06, "rev-vdW-DF2": 0.91, "RPBE": 1.07, "r²SCAN+rVV10 in VASP": 0.81}, "agreement": "The slab's 3 methods with dispersion span 0.25 eV, or 31% of r²SCAN+rVV10's value."}, {"quantity": "energy of the highest saddle, from the reactants apart", "eV": {"r²SCAN+rVV10": -0.49, "optB88-vdW": -0.01, "rev-vdW-DF2": -0.13, "RPBE": 1.03, "r²SCAN+rVV10 in VASP": -0.5}, "agreement": "The slab's 3 methods with dispersion agree on the sign, and span 0.48 eV, or 98% of r²SCAN+rVV10's value. RPBE, without dispersion, has the opposite sign to r²SCAN+rVV10."}, {"quantity": "reaction energy with all the products on the surface, from the reactants apart", "eV": {"r²SCAN+rVV10": -0.99, "optB88-vdW": -0.65, "rev-vdW-DF2": -0.67, "RPBE": 0.41, "r²SCAN+rVV10 in VASP": -1.01}, "agreement": "The slab's 3 methods with dispersion agree on the sign, and span 0.34 eV, or 34% of r²SCAN+rVV10's value. RPBE, without dispersion, has the opposite sign to r²SCAN+rVV10."}], "states": [{"state": "the path's start", "is": "a minimum", "energy_eV": -1.29, "lengths_Å": {"C84–H91": 1.08, "H91–Si76": 3.15, "C84–Co68": 3.77}, "bonded_neighbours_Å": {"Co68": "Si49 2.26, Si77 2.28, Si76 2.28, Si73 2.28, Si56 2.28, Si59 2.29, Si55 2.29", "Si76": "Co67 2.25, Co71 2.25, Co68 2.28, Si59 2.57, Si58 2.58, Si55 2.59", "C84": "H91 1.08, C83 1.39, C85 1.39", "H91": "C84 1.08"}, "bader_charges_e": {"Co68": -1.08, "Si76": 0.35, "C84": -0.01, "H91": 0.04, "sum over the atoms from the gas": 0.0}, "work_function_eV": 4.11, "dipole_e_Å": 0.66, "other_bonds_since_the_reactants": "Si77–N82 formed"}, {"state": "the saddle", "is": "a saddle", "energy_eV": -0.49, "lengths_Å": {"C84–H91": 1.54, "H91–Si76": 1.81, "C84–Co68": 2.03}, "imaginary_wavenumber_per_cm": 450, "bonded_neighbours_Å": {"Co68": "H91 1.55, C84 2.03, Si77 2.26, Si73 2.29, Si76 2.32, Si56 2.42, Si55 2.43, Si59 2.44, Si49 2.61", "Si76": "H91 1.81, Co71 2.20, Co67 2.20, Co68 2.32, Si58 2.54, Si59 2.61, Si55 2.63", "C84": "C83 1.41, C85 1.41, Co68 2.03", "H91": "Co68 1.55, Si76 1.81"}, "bader_charges_e": {"Co68": -0.54, "Si76": 0.61, "C84": -0.21, "H91": -0.19, "sum over the atoms from the gas": -0.49}, "work_function_eV": 3.84, "dipole_e_Å": 0.84, "other_bonds_since_the_reactants": "Si77–N82 formed"}, {"state": "the path's end", "is": "a minimum", "energy_eV": -0.52, "lengths_Å": {"C84–H91": 1.88, "H91–Si76": 1.66, "C84–Co68": 2.01}, "bonded_neighbours_Å": {"Co68": "H91 1.56, C84 2.01, Si77 2.25, Si73 2.27, Si76 2.33, Si56 2.43, Si55 2.45, Si59 2.47, Si49 2.66", "Si76": "H91 1.66, Co71 2.20, Co67 2.20, Co68 2.33, Si58 2.54, Si59 2.61, Si55 2.63", "C84": "C83 1.41, C85 1.41, Co68 2.01, Si73 2.43", "H91": "Co68 1.56, Si76 1.66"}, "bader_charges_e": {"Co68": -0.48, "Si76": 0.81, "C84": -0.24, "H91": -0.44, "sum over the atoms from the gas": -0.81}, "work_function_eV": 3.88, "dipole_e_Å": 0.81, "other_bonds_since_the_reactants": "Co68–H91, Si73–C84 and Si77–N82 formed"}, {"state": "the settled product", "bonded_neighbours_Å": {"Co68": "H91 1.58, Si77 2.26, Si76 2.26, Si59 2.27, Si49 2.28, Si55 2.29, Si56 2.29, Si73 2.34", "Si76": "H91 1.69, Co71 2.22, Co67 2.23, Co68 2.26, Si58 2.56, Si55 2.63, Si59 2.63", "C84": "C85 1.40, C83 1.41, Si73 1.91", "H91": "Co68 1.58, Si76 1.69"}, "bader_charges_e": {"Co68": -1.01, "Si76": 0.82, "C84": -0.65, "H91": -0.46}, "work_function_eV": 4.13, "dipole_e_Å": 0.65}], "vibrations_at_its_top": {"method": "r²SCAN+rVV10, harmonic, with imaginary wavenumbers written as negative", "moving_atoms": "C6H7NSi2", "zero_point_energy_less_the_reactants_eV": -0.08, "wavenumbers_per_cm": [3430, 3360, 3192, 3173, 3154, 3146, 1673, 1604, 1588, 1570, 1476, 1453, 1341, 1283, 1202, 1182, 1165, 1134, 1097, 1066, 1007, 992, 946, 864, 808, 756, 727, 681, 640, 615, 594, 563, 528, 446, 400, 374, 351, 347, 324, 285, 210, 204, 182, 165, 100, 59, 31, -457]}, "positions_Å": {"the saddle": "Si55 1.88 7.61 12.19; Si58 5.66 7.56 12.11; Si59 3.76 10.79 12.18; Co67 3.74 6.50 12.92; Co68 1.87 9.75 13.34; Co71 5.64 9.73 12.93; Si76 3.88 8.60 13.59; Si77 1.87 12.00 13.47; N82 1.69 12.20 15.39; C83 1.20 10.98 16.01; C84 1.36 9.77 15.31; C85 1.10 8.60 16.06; C86 0.55 8.66 17.34; C87 0.28 9.88 17.94; C88 0.64 11.05 17.27; H89 1.05 12.99 15.54; H90 2.60 12.46 15.76; H91 2.73 9.54 14.62; H92 1.32 7.64 15.62; H93 0.33 7.73 17.85; H94 -0.17 9.93 18.92; H95 0.49 12.01 17.75", "the settled product": "Si55 1.88 7.56 12.14; Si58 5.66 7.57 12.13; Si59 3.82 10.83 12.10; Co67 3.76 6.50 12.94; Co68 1.98 9.74 12.85; Co71 5.65 9.74 12.93; Si73 0.03 8.72 13.64; Si76 3.82 8.64 13.55; Si77 1.81 11.85 13.63; N82 0.87 11.38 15.47; C83 0.86 10.10 16.14; C84 0.37 8.93 15.51; C85 0.33 7.78 16.30; C86 0.80 7.75 17.61; C87 1.33 8.90 18.18; C88 1.35 10.07 17.44; H89 -0.07 11.63 15.15; H90 1.14 12.11 16.13; H91 2.57 9.49 14.30; H92 -0.05 6.86 15.86; H93 0.76 6.82 18.17; H94 1.72 8.89 19.19; H95 1.74 10.98 17.88"}}, {"sort": "scission of its N–H bond", "equation": "aniline → NHPh* + H*, by N–H scission", "reacting_bonds": {"where_the_path's_search_began": "over one Co atom", "bonds_to_break": ["N82–H90"], "pairs_that_the_search_drew_together": ["H90–Co64", "N82–Co64"]}, "outcome": "One saddle was found on the path. The product has a lower form, which a learned potential found and DFT relaxed, and the way to it wasn't calculated. The reaction energy is that form's.", "values": [{"quantity": "barrier, from the bound molecule to the highest saddle", "eV": {"r²SCAN+rVV10": 0.99, "optB88-vdW": 0.96, "rev-vdW-DF2": 0.92, "RPBE": 1.02, "r²SCAN+rVV10 in VASP": 0.98}, "agreement": "The slab's 3 methods with dispersion span 0.07 eV, or 7% of r²SCAN+rVV10's value."}, {"quantity": "energy of the highest saddle, from the reactants apart", "eV": {"r²SCAN+rVV10": -0.31, "optB88-vdW": -0.11, "rev-vdW-DF2": -0.12, "RPBE": 0.97, "r²SCAN+rVV10 in VASP": -0.33}, "agreement": "The slab's 3 methods with dispersion agree on the sign, and span 0.20 eV, or 65% of r²SCAN+rVV10's value. RPBE, without dispersion, has the opposite sign to r²SCAN+rVV10."}, {"quantity": "reaction energy with all the products on the surface, from the reactants apart", "eV": {"r²SCAN+rVV10": -1.79, "optB88-vdW": -1.45, "rev-vdW-DF2": -1.43, "RPBE": -0.35, "r²SCAN+rVV10 in VASP": -1.81}, "agreement": "The slab's 3 methods with dispersion agree on the sign, and span 0.36 eV, or 20% of r²SCAN+rVV10's value. RPBE, without dispersion, has the same sign as r²SCAN+rVV10."}], "states": [{"state": "the saddle", "is": "a saddle", "energy_eV": -0.31, "lengths_Å": {"N82–H90": 1.44, "H90–Co64": 1.72, "N82–Co64": 2.93}, "imaginary_wavenumber_per_cm": 1228, "bonded_neighbours_Å": {"Co64": "H90 1.72, Si81 2.25, Si75 2.26, Si63 2.29, Si55 2.29, Si61 2.30, Si48 2.31, Si73 2.34", "N82": "H89 1.02, C83 1.43, Si73 1.84", "H90": "Co64 1.72"}, "bader_charges_e": {"Co64": -1.08, "N82": -1.42, "H90": 0.14, "sum over the atoms from the gas": -0.42}, "work_function_eV": 4.43, "dipole_e_Å": 0.47, "other_bonds_since_the_reactants": "Si73–N82 formed"}, {"state": "the settled product", "bonded_neighbours_Å": {"Co64": "H90 1.58, Si73 2.22, Si81 2.28, Si75 2.29, Si55 2.32, Si63 2.34, Si61 2.35, Si48 2.35", "N82": "H89 1.02, C83 1.44, Si73 1.79, Co68 2.11", "H90": "Co64 1.58, Si81 1.73"}, "bader_charges_e": {"Co64": -0.88, "N82": -1.49, "H90": -0.45}, "work_function_eV": 4.48, "dipole_e_Å": 0.46}]}], "rates": {"about": "Rates are by transition-state theory, from each named method's energies on r²SCAN+rVV10's structures, with a value for each temperature. The spread is the range of the methods' logarithms. rev-vdW-DF2 and optB88-vdW are close kin, so their agreement shows little. Gases are ideal, with their translation, rigid rotation, symmetry number and spin. Calculated vibrations are r²SCAN+rVV10's harmonic ones, of the whole molecule and of the surface's light atoms that it engages. A small imaginary one counts as real, and any under 50 cm⁻¹ is raised to that. Estimated vibrations come from a rule of ours, which turns a gas's rigid motions into soft vibrations and is fitted to calculated ones, so their prefactors are only typical ones. On 919 calculated states, most of them outside that fit, it misses the free energy's thermal part by 12% on average (about 13-fold in a rate at 280 °C), and by far more with bulky ligands, so it's shifted to match a like calculated state where there is one. Every site is taken to cover 0.2 nm², to match the calculated one, to ignore its neighbours and to trap each molecule that strikes it while it's empty. Desorption follows from that by detailed balance. “At once” marks a constant over kT/h, about 10¹³ s⁻¹, where this theory fails and no spread is given. A reaction's rate is how fast an unreacted site is converted for good, if that were its only reaction. A product can fall back until its by-product leaves, or until a further step uses it up, which is assumed to take a second. Only the time that a site spends unreacted is counted, so a rate can exceed that step's. An H atom that splits off an arriving molecule on a metal is assumed not to return. The rate includes the wait for a molecule, so it can't exceed the collisions, and methods that all reach that limit may still differ on the barrier. Tunnelling, other conformers and a weakly bound molecule's free gliding are left out, so the spread isn't the whole error. These are single steps on an ideal face, and not rates of growth.", "celsius": [150, 250, 350, 450], "gas_pressure_Pa": 10, "log10_collisions_with_a_site_per_second": [4.4, 4.4, 4.3, 4.3], "the_whole_molecule": {"vibrations": "calculated", "entropy_of_adsorption_J_per_mol_K_at_250_C_and_1_bar": -185, "desorption": {"log10_prefactor_per_second_at_250_C": 17.8, "arrhenius_activation_energy_eV_at_250_C": {"r²SCAN+rVV10": 1.17, "rev-vdW-DF2": 0.91, "optB88-vdW": 0.95}, "log10_rate_constant_per_second": {"r²SCAN+rVV10": [3.9, 6.5, 8.3, 9.6], "rev-vdW-DF2": [7.0, 9.1, 10.5, 11.5], "optB88-vdW": [6.5, 8.7, 10.2, 11.2], "spread": [3.1, 2.6, 2.2, 1.9]}}, "log10_share_of_sites_taken_if_it_did_not_react": {"r²SCAN+rVV10": [-0.1, -2.2, -4.0, -5.3], "rev-vdW-DF2": [-2.6, -4.7, -6.1, -7.1], "optB88-vdW": [-2.1, -4.3, -5.8, -6.9], "spread": [2.5, 2.5, 2.1, 1.8]}}, "reactions": [{"equation": "aniline → C₆H₆N* + H*, by C–H scission", "note": "By r²SCAN+rVV10 at 150 °C its H could return within a second, so its rate holds only if that H is carried off.", "vibrations": "calculated", "over_its_transition_state_from_the_bound_molecule": {"log10_prefactor_per_second_at_250_C": 12.2, "arrhenius_activation_energy_eV_at_250_C": {"r²SCAN+rVV10": 0.67, "rev-vdW-DF2": 0.76, "optB88-vdW": 0.91}, "log10_rate_constant_per_second": {"r²SCAN+rVV10": [4.2, 5.7, 6.8, 7.5], "rev-vdW-DF2": [3.1, 4.8, 6.0, 6.9], "optB88-vdW": [1.3, 3.3, 4.8, 5.8], "spread": [2.9, 2.4, 2.0, 1.7]}}, "log10_reverse_rate_constant_per_second": {"r²SCAN+rVV10": [7.2, 8.4, 9.1, 9.7], "rev-vdW-DF2": [6.9, 8.1, 8.9, 9.4], "optB88-vdW": [5.7, 7.1, 8.1, 8.8], "spread": [1.5, 1.3, 1.0, 0.9]}, "log10_chance_that_a_colliding_molecule_reacts_before_it_leaves": {"r²SCAN+rVV10": [-0.2, -0.9, -1.6, -2.1], "rev-vdW-DF2": [-3.9, -4.2, -4.5, -4.6], "optB88-vdW": [-5.3, -5.4, -5.4, -5.4], "spread": [5.1, 4.5, 3.8, 3.3]}, "log10_rate_per_site_per_second_if_it_were_the_only_reaction": {"r²SCAN+rVV10": [4.0, 3.5, 2.8, 2.2], "rev-vdW-DF2": [0.6, 0.1, -0.1, -0.3], "optB88-vdW": [-0.8, -1.0, -1.1, -1.1], "spread": [4.8, 4.5, 3.9, 3.3]}}, {"equation": "aniline → NHPh* + H*, by N–H scission", "note": "By r²SCAN+rVV10 at 250 °C its H could return within a second, so its rate holds only if that H is carried off.", "vibrations": "calculated and estimated", "over_its_transition_state_from_the_bound_molecule": {"log10_prefactor_per_second_at_250_C": 13.2, "arrhenius_activation_energy_eV_at_250_C": {"r²SCAN+rVV10": 0.79, "rev-vdW-DF2": 0.72, "optB88-vdW": 0.76}, "log10_rate_constant_per_second": {"r²SCAN+rVV10": [3.9, 5.6, 6.9, 7.8], "rev-vdW-DF2": [4.6, 6.3, 7.4, 8.2], "optB88-vdW": [4.2, 5.9, 7.1, 7.9], "spread": [0.7, 0.7, 0.5, 0.4]}}, "log10_reverse_rate_constant_per_second": {"r²SCAN+rVV10": [-2.6, 0.6, 2.8, 4.4], "rev-vdW-DF2": [-0.7, 2.1, 4.1, 5.5], "optB88-vdW": [-0.9, 2.0, 3.9, 5.3], "spread": [1.9, 1.5, 1.3, 1.1]}, "log10_chance_that_a_colliding_molecule_reacts_before_it_leaves": {"r²SCAN+rVV10": [-0.3, -0.9, -1.5, -1.9], "rev-vdW-DF2": [-2.3, -2.8, -3.1, -3.2], "optB88-vdW": [-2.4, -2.8, -3.1, -3.2], "spread": [2.1, 1.9, 1.6, 1.3]}, "log10_rate_per_site_per_second_if_it_were_the_only_reaction": {"r²SCAN+rVV10": [3.7, 3.4, 2.9, 2.4], "rev-vdW-DF2": [2.1, 1.6, 1.3, 1.1], "optB88-vdW": [2.1, 1.6, 1.3, 1.1], "spread": [1.6, 1.8, 1.6, 1.3]}}]}, "run_times": ["relaxations with a learned potential, and not DFT, 2 runs (95 atoms): 2 to 46 s each on one shared H100.", "anneals by molecular dynamics, and relaxations with a learned potential, and not DFT, 3 runs (95 atoms): 46 to 71 s each on one shared H100.", "search for poses with the learned potential PET-MAD-S 1.6.0 and D3 (95 atoms): 2,027 s on 16 vCPUs (AMD EPYC).", "r²SCAN+rVV10 relaxation in our DFT code, with the learned potential PET-MAD choosing the steps, 9 runs (81 to 95 atoms): 129 to 1,473 s each on 16 vCPUs (AMD EPYC, Intel Xeon).", "r²SCAN+rVV10 single point in our DFT code, with a search for lower electronic states, 10 runs (81 to 95 atoms): 394 to 869 s each on 16 vCPUs (AMD EPYC, Intel Xeon).", "r²SCAN+rVV10 relaxation of a molecule in our DFT code, with the learned potential PET-MAD choosing the steps (14 atoms): 25 s on 8 vCPUs (AMD EPYC).", "r²SCAN+rVV10 single point of a molecule in our DFT code, with a search for lower electronic states (14 atoms): 47 s on 8 vCPUs (AMD EPYC).", "search for the step's paths with the learned potential PET-MAD and D3(BJ), 2 runs (95 atoms): 2,288 to 5,903 s each on 16 vCPUs (AMD EPYC).", "r²SCAN+rVV10 search for saddles and their ends in our DFT code, with the learned potential PET-MAD choosing the steps, 2 runs (95 atoms): 1,335 to 1,848 s each on 32 vCPUs (AMD EPYC, Intel Xeon).", "rev-vdW-DF2 single point in our DFT code, with a search for lower electronic states, 4 runs (81 to 95 atoms): 187 to 788 s each on 16 vCPUs (AMD EPYC, Intel Xeon).", "optB88-vdW single point in our DFT code, with a search for lower electronic states, 4 runs (81 to 95 atoms): 204 to 627 s each on 16 vCPUs (AMD EPYC, Intel Xeon).", "RPBE single point in our DFT code, with a search for lower electronic states, 4 runs (81 to 95 atoms): 171 to 653 s each on 16 vCPUs (AMD EPYC, Intel Xeon).", "rev-vdW-DF2 single point of a molecule in our DFT code, with a search for lower electronic states (14 atoms): 17 s on 8 vCPUs (AMD EPYC).", "optB88-vdW single point of a molecule in our DFT code, with a search for lower electronic states (14 atoms): 16 s on 8 vCPUs (AMD EPYC).", "RPBE single point of a molecule in our DFT code, with a search for lower electronic states (14 atoms): 9 s on 8 vCPUs (AMD EPYC).", "rev-vdW-DF2 single points on 3 structures in our DFT code, with a search for lower electronic states, 2 runs (95 atoms): 1,092 to 1,517 s each on 16 vCPUs (AMD EPYC, Intel Xeon).", "optB88-vdW single points on 3 structures in our DFT code, with a search for lower electronic states, 2 runs (95 atoms): 2,129 to 2,293 s each on 16 vCPUs (Intel Xeon).", "RPBE single points on 3 structures in our DFT code, with a search for lower electronic states, 2 runs (95 atoms): 644 to 661 s each on 16 vCPUs (AMD EPYC).", "r²SCAN+rVV10 force constants by finite differences in our DFT code, 11 runs (81 to 95 atoms): 761 to 4,786 s each on 16 vCPUs (AMD EPYC, Intel Xeon).", "r²SCAN+rVV10 force constants by finite differences in our DFT code (14 atoms): 442 s on 8 vCPUs (AMD EPYC)."]}